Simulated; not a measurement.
{"formula": "CuAl2Si2O7F2", "space_group": "Pnma", "property": "relaxed structure and formation energy", "method": {"name": "r²SCAN", "program": "dft", "known_error": "On oxides and halides in our tests, it missed measured formation enthalpies by 0.07 eV per atom and volumes by 1% on average. Its competing phases and elements may have used one too. Put on one zero, their energies agreed within 0.13 meV per atom in nine of ten, but about one magnetic run in fifty ended in another state."}, "notes": ["A learned potential took the relaxation's first steps, and DFT finished it. No distortion of lower symmetry was looked for, except any that an order of spins or orbitals brings, so the crystal may be unstable against one.", "The hull is built from a list of measured and predicted phases of these elements, in the same method. Most of those were relaxed by a learned potential and then loosely by DFT, which in a few left the potential's cell as it was.", "In our tests the cohesive energies of 22 transition metals missed by 0.4 eV per atom on average, and a compound carries its elements' errors in proportion.", "A label such as O1 counts that element's sites, in the structure's order.", "Our list of phases has no other structure of this formula, so none was compared.", "r²SCAN can choose the wrong magnetic order, or give one to a crystal that really has none."], "caution": "Some of these results are doubtful; see the notes after them.", "values": {"formation_energy_eV_per_atom": -2.955, "energy_above_hull_meV_per_atom": 7, "cohesive_energy_eV_per_atom": 5.96, "band_gap_eV": 2.14, "gap_is_direct": false, "least_direct_gap_eV": 2.17, "density_g_per_cm3": 3.63, "volume_Å3_per_atom": 10.59, "magnetic_order": "antiferromagnetic", "kind_of_order_is_decided_in_this_method": true, "net_moment_μB_per_formula_unit": 0.0, "dimensions_of_bonding": 3, "is_polar": false, "nearest_neighbours_Å": {"Si–O": 1.63, "Al–F": 1.81, "Cu–O": 1.94}, "neighbours": {"Cu": "5 O (2 at 1.94, 2 at 1.95 and 1 at 2.41 Å) [CuO₅ square pyramid]", "Al": "2 F at 1.81 Å and 4 O (2 at 1.86 and 2 at 1.91 Å) [AlF₂O₄ octahedron, angles 83 to 100°]", "Si": "4 O (3 at 1.63 and 1 at 1.65 Å) [SiO₄ tetrahedron]", "O1": "2 Si at 1.65 Å (124° apart) and 1 Cu at 2.41 Å", "O2": "1 Si at 1.63 Å and 2 Al at 1.91 Å", "O3 and O4": "1 Si at 1.63 Å, 1 Al at 1.86 Å and 1 Cu at 1.94 to 1.95 Å", "F": "2 Al at 1.81 Å (148° apart)"}, "shortest_distances_of_other_pairs_Å": {"Cu–Al": 2.82, "Al–Al": 2.86, "Si–Si": 2.91, "Al–Si": 3.18, "Cu–Si": 3.18}, "lowest_mixture_of_other_formulas": [{"formula": "Al2SiO4F2", "space_group": "Pnma", "share_of_atoms": 0.643, "formation_energy_eV_per_atom": -3.428, "structure_is_from": "the Materials Project"}, {"formula": "SiO2", "space_group": "P3_221", "share_of_atoms": 0.214, "formation_energy_eV_per_atom": -3.021, "structure_is_from": "the Materials Project"}, {"formula": "CuO", "space_group": "C2/c", "share_of_atoms": 0.143, "formation_energy_eV_per_atom": -0.771, "structure_is_from": "the Materials Project"}], "energy_above_that_mixture_meV_per_atom": 7}, "structure": {"cell": {"a": 8.866, "b": 14.056, "c": 4.757}, "sites": [["Cu", "4c", 0.1449, 0.25, 0.1381], ["Al", "8d", 0.1312, 0.0498, 0.0957], ["Si", "8d", 0.0616, 0.6464, 0.4044], ["O", "4c", 0.4753, 0.25, 0.7564], ["O", "8d", 0.0134, 0.5582, 0.2001], ["O", "8d", 0.0343, 0.1438, 0.3043], ["O", "8d", 0.2425, 0.6464, 0.4666], ["F", "8d", 0.2463, 0.5316, 0.8952]], "relaxed_in": "r²SCAN", "before_relaxation": {"source": "a calculated one from the Materials Project", "space_group": "Pnma", "cell": {"a": 8.969, "b": 14.195, "c": 4.823}, "sites": [["Cu", "4c", 0.1454, 0.25, 0.1401], ["Al", "8d", 0.1311, 0.0498, 0.0959], ["Si", "8d", 0.0618, 0.6464, 0.4051], ["O", "4c", 0.4742, 0.25, 0.7591], ["O", "8d", 0.0141, 0.5587, 0.1985], ["O", "8d", 0.0348, 0.1432, 0.3054], ["O", "8d", 0.2426, 0.6461, 0.4683], ["F", "8d", 0.2461, 0.5312, 0.8944]]}}, "notes_on_the_results": {"notes": ["Through its 5 O, Cu shares edges with 2 Al, and corners with 6 Si. Through its 4 O and 2 F, Al shares edges with 1 Cu and 1 Al, and corners with 2 Al (Al–F–Al 148°) and 4 Si. Through its 4 O, Si shares corners with 3 Cu, 4 Al and 1 Si (Si–O–Si 124°).", "The formation energy is relative to fcc Cu, fcc Al, diamond Si, O₂ molecules and F₂ molecules.", "The relaxed crystal is itself among the listed phases, one from the Materials Project, and the Materials Project or the COD lists a sample in its space group.", "The band gap is indirect, from the zone-boundary point k = (0.5, 0.5, 0.5) to the zone-boundary point k = (0.5, 0, 0). The least direct gap lies at a point near k = (0.5, 0, 0.39). Here k is in the reciprocal axes of the conventional cell.", "Without a U, the gap in r²SCAN of a compound with moments on an open d shell can be several times too narrow."]}, "run_times": {"relaxation_and_ground_state": ["The learned potential PET-MAD, first guess at the structure, which DFT may not use (56 atoms): 20 s on 4 vCPUs (AMD EPYC).", "r²SCAN single point, 21 runs (spin-polarised): from 14 s (56 atoms, 16 k-points, light settings) to 65 s (56 atoms, 72 k-points) on 16 vCPUs (AMD EPYC), summing to 9.6 min.", "r²SCAN single point (56 atoms, 16 k-points, light settings): 24 s on 4 vCPUs (AMD EPYC).", "r²SCAN relaxation (56 atoms, 16 k-points, spin-polarised, 5 steps): 28 s on 16 vCPUs (AMD EPYC).", "r²SCAN single point with band energies, 2 runs (56 atoms, 72 k-points, spin-polarised): 2.6 min (bands at 64 k-points) and 3.3 min (bands at 88 k-points) on 16 vCPUs (AMD EPYC).", "Together these used 4.3 vCPU-hours."]}}